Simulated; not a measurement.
{"formula": "CsNa2CuO2", "space_group": "I4/mmm", "property": "elastic stiffness", "method": {"name": "r²SCAN, from the stresses under strains of about 1% with the atoms relaxed, at 0 K", "program": "dft", "known_error": "In our tests of r²SCAN on semiconductors and insulators without moments, the bulk modulus was typically 6% from the measured one (167 crystals), and the shear modulus 4%, mostly too high (57)."}, "notes": ["The constants are the independent ones, in Voigt's notation, with x along a and y in the plane of a and b.", "The first three moduli are a polycrystal's, as Hill's means of Reuss's and Voigt's bounds, and they give the sound speeds and the Debye temperature. The hydrostatic bulk modulus is a single crystal's, in the limit of zero pressure. The minimum conductivity is Cahill's estimate of what vibrations alone would carry in the same solid fully disordered, at high temperature, and isn't the crystal's.", "An elastically stable crystal can still have unstable vibrations.", "The remaining notes are on the crystal's structure and ground state.", "r²SCAN binds monovalent Cu in oxides too weakly against divalent Cu and the metal, by about 0.1 eV for each Cu atom in our test against measurement. So it makes Cu₂O unstable against CuO and Cu, though the real one is stable.", "r²SCAN puts Cu's and Ag's filled d levels too high, so such a compound's gap is typically 0.8 to 1.5 eV too narrow, and can close."], "caution": "Some of these results are doubtful; see the notes after them.", "structure": {"cell": {"a": 4.608, "c": 9.976}, "sites": [["Cs", "2a", 0, 0, 0], ["Na", "4d", 0, 0.5, 0.25], ["Cu", "2b", 0, 0, 0.5], ["O", "4e", 0, 0, 0.3199]], "relaxed_in": "r²SCAN", "starting_structure": "a calculated one, made by putting other elements into a structure from the Materials Project or the Crystallography Open Database and relaxing it with the learned potential PET-OMat"}, "values": {"bulk_modulus_GPa": 41.6, "shear_modulus_GPa": 8.7, "young_modulus_GPa": 24.4, "poisson_ratio": 0.4, "elastically_stable": true, "elastic_constants_GPa": {"C11": 66.4, "C12": 26.9, "C13": 32.8, "C33": 56.2, "C44": 1.6, "C66": 34.2}, "density_g_per_cm3": 4.3, "hydrostatic_bulk_modulus_GPa": 41.6, "bulk_modulus_bounds_GPa": [41.6, 41.6], "shear_modulus_bounds_GPa": [3.5, 13.9], "universal_anisotropy_index": 15, "bulk_over_shear_modulus": 4.77, "young_moduli_along_x_y_z_GPa": [46.0, 46.0, 33.1], "linear_compressibilities_along_x_y_z_per_TPa": [7.57, 7.57, 8.96], "longitudinal_sound_speed_km_per_s": 3.52, "transverse_sound_speed_km_per_s": 1.42, "mean_sound_speed_km_per_s": 1.61, "debye_temperature_K": 184, "minimum_lattice_thermal_conductivity_W_per_m_K": 0.52}, "ground_state": {"method": "r²SCAN", "program": "dft", "energy_above_hull_meV_per_atom": 1, "magnetic_order": "none"}, "notes_on_the_results": {"notes": ["The crystal is so anisotropic that its polycrystal's shear modulus, and what follows from that, is only a rough guide."]}, "run_times": {"this_property": ["r²SCAN relaxation in a fixed cell for the elastic constants, 5 runs (6 atoms, 200 k-points): from 9 s (1 step) to 25 s (4 steps) on 4 vCPUs (Intel Xeon), summing to 78 s."]}}